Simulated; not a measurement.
{"material": "amorphous Sn₆₄Zn₂₅Ge₁₁ oxide", "family": "amorphous oxide semiconductors", "design": {"base": "Sn", "second": "Zn", "second_percent": 25, "third": "Ge", "third_percent": 11, "fourth": null, "fourth_percent": 0}, "nominal_atomic_percent": {"Ge": 4.0, "O": 63.64, "Sn": 23.27, "Zn": 9.09}, "method": "The learned potential PET-MAD-S 1.6 cooled 6 melts of about 99 atoms (starting temperature 3300 to 3700 K) at 72 to 81 K/ps, with its pressure corrected to DFT's, to 45% of their starting temperature, and then to 300 K in a few ps. r²SCAN+rVV10 then relaxed each glass's atoms and volume at 0 K. Springs kept the hot anions from pairing. So fast a quench leaves more disorder than a real glass has, and the composition may really crystallise or unmix. VASP then calculated the cells in r²SCAN+rVV10 at one k-point, without spin. A cell counts as relaxed if no force is over 0.15 eV/Å. A learned potential proposes how the ions follow a strain or a field, and directions in which it slides are pinned. That can leave one cell's modulus a fifth too high. The moduli are Voigt's averages, an upper bound. Neighbours are counted within 1.32 times the cation's usual distance to its three nearest anions, and their means are over the cations. The mean bond length averages each kind of bond's median. The formation energy is from the elements' crystals and molecules, whose runs had their own cutoff and k-meshes, with no correction. The electrons' responses are plain r²SCAN's. ε∞ is from our DFT code, by perturbation theory on a 3×3×3 mesh, with the cells as VASP had relaxed them. The ions' part of κ is VASP's, with Born charges from a finite field at one k-point. The spectrum is VASP's, of independent electrons on a 3×3×3 mesh, with the empty bands raised by HSE06's shift. Tauc's line is fitted where α is 30,000 to 200,000 per cm, and no gap is given where it ends well below the cells' lowest transitions. The index is at 633 nm, from our DFT code's ε∞, with that spectrum's dispersion.", "check_against_measurements": {"summary": "Against measurements on dense films and bulk glasses of oxides and oxynitrides, this method's mean error, and its root-mean-square error in a change, were: density 1% low and 5% (45 cases); Young's modulus 18% low and 21% (29 cases); index 1% high and 3% (34 cases); dielectric constant κ 3% low and 37% (76 cases); Tauc gap 13% low and 23% (31 cases, and 1 with no value). Over amorphous materials of all sorts, they were 1% high and 2% for 50 bond lengths, and 1% high and 13% for 53 coordination numbers. No formation energy or thermal conductivity was compared. Those cases had ε∞ from VASP's finite field at one k-point, so the index and κ with our DFT code's ε∞ haven't been compared with measurements.", "properties": {"density": {"bar": "met", "least_change_taken_as_resolved": "12%"}, "Young's modulus": {"bar": "missed, with an error in a change of 21% (23% among films), against a bar of 11% and 64% for predicting no change", "least_change_taken_as_resolved": "26%"}, "refractive index": {"bar": "missed, with an error in a change of 4.1% among films, against a bar of 3.5% and 19% for predicting no change", "least_change_taken_as_resolved": "7%"}, "dielectric constant κ": {"bar": "missed, with an error in a change of 37% (45% among films), against a bar of 15% and 90% for predicting no change", "least_change_taken_as_resolved": "57%"}, "mean bond length": {"bar": "missed, with an error in a change of 2.7% among films, against a bar of 2% and 22% for predicting no change", "least_change_taken_as_resolved": "4%"}, "mean coordination number": {"bar": "missed, with an error in a change of 13% (15% among films), against a bar of 10% and 69% for predicting no change", "least_change_taken_as_resolved": "17%"}}}, "density_g_per_cm3": {"mean": 6.23, "standard_error": 0.041, "cells": 6}, "youngs_modulus_gpa": {"mean": 117.62, "standard_error": 6.197, "cells": 6}, "refractive_index": {"mean": 2.101, "standard_error": 0.008, "cells": 4}, "static_dielectric_constant": {"mean": 13.922, "standard_error": 0.311, "cells": 4}, "mean_coordination": {"mean": 5.398, "standard_error": 0.062, "cells": 6}, "mean_bond_length_angstrom": {"mean": 2.031, "standard_error": 0.004, "cells": 6}, "formation_energy_ev_per_atom": {"mean": -1.712, "standard_error": 0.005, "cells": 6}, "reuss_lower_bound_on_youngs_modulus_gpa": 107.427, "neighbours": {"Ge": {"O": {"number": 4.583, "median_distance_angstrom": 1.804}}, "O": {"Ge": {"number": 0.291, "median_distance_angstrom": 1.804}, "Sn": {"number": 2.138, "median_distance_angstrom": 2.067}, "Zn": {"number": 0.656, "median_distance_angstrom": 2.012}}, "Sn": {"O": {"number": 5.855, "median_distance_angstrom": 2.067}}, "Zn": {"O": {"number": 4.593, "median_distance_angstrom": 2.012}}}, "notes_on_the_results": {"remarks": ["HSE06's highest filled and lowest empty levels at Γ, which may be a defect's, lie 2.07, 2.43, 2.44, 2.45 eV apart in the cells. It puts the six levels on each side of the gap 1.19 eV further apart, on average, than r²SCAN does.", "No Tauc gap is given, since the fitted line ends below the cells' lowest transitions.", "The cells' own indices are 2.121, 2.100, 2.084, 2.098, and those cells' mean density is 6.205 g/cm³."]}, "run_times": ["r²SCAN response to a field in our DFT code, 4 runs (99 atoms): 25 to 31 s each on one H100."]}